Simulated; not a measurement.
{"formula": "Ca4Al6O12Te", "space_group": "I-43m", "property": "surface energy and band edges", "of": {"face": "(3 1 0)", "terminations": ["OTe (out of O2Te), with O at 0.30 Å beneath it as cut", "O (out of O2Te), with O at 0.28 Å beneath it as cut"]}, "method": {"name": "r²SCAN on a slab", "program": "dft"}, "notes": ["The cut shares one plane's atoms unevenly between the two sides, and a face that ends in a whole plane can have very different values.", "The cut breaks 4.5 Al–O (1.75 Å), 3.0 Ca–O (2.28 Å) and 1.5 Ca–Te (3.12 Å) bonds per nm², besides 4.5 Ca–O (3.09 Å) contacts, for the two new faces together.", "The slab's two sides differ, so its energy and stress are their means, and any pair of numbers is in the order of the terminations.", "The slab is bare and stoichiometric. A learned potential (PET-OMat) chose its cut.", "The values leave out spin–orbit coupling.", "The remaining notes are on the crystal's structure and ground state.", "The gap in r²SCAN is typically 20 to 30% too narrow, by our tests.", "With spin–orbit coupling a gap in r²SCAN is usually too narrow, so it needn't be nearer the real one than the gap without."], "caution": "Some of these results are doubtful; see the notes after them.", "values": {"mean_surface_energy_J_per_m2": null, "ionisation_energy_eV": null, "electron_affinity_eV": null}, "structure": {"cell": {"a": 9.161}, "sites": [["Ca", "8c", 0.1968, 0.1968, 0.1968], ["Al", "12d", 0.25, 0.5, 0], ["O", "24g", 0.1504, 0.1504, 0.4371], ["Te", "2a", 0, 0, 0]], "relaxed_in": "r²SCAN", "starting_structure": "a calculated one from the Materials Project", "slab": {"atoms": 138, "thickness_A": 17.4, "surface_cell": {"a": 9.16, "b": 15.19, "gamma": 107.5}}}, "ground_state": {"method": "r²SCAN", "program": "dft", "energy_above_hull_meV_per_atom": 0, "magnetic_order": "none"}, "notes_on_the_results": {"notes": ["As cut, the slab has an electric field inside, from a polar cut or from charge that passes between its sides, and it wasn't relaxed. Another termination of this face needn't have one. Such a field tilts a slab's levels, and makes its energy depend on its thickness. So its figures are unreliable, and none is given as a value."], "on_the_method": {"known_error": "None applies, since it gives no value."}}, "run_times": {"this_property": ["The learned potential PET-OMat, first guess at the structure, which DFT may not use (23 atoms): 10 s on 4 vCPUs (AMD EPYC).", "The learned potential PET-OMat, screening and relaxations of candidate slabs, 6 runs: from 2.1 min (at most 128 atoms, 1 face) to 8.2 min (at most 128 atoms, 7 faces) on 16 vCPUs (AMD EPYC), summing to 23 min.", "r²SCAN single point, 20 runs: from 32 s (69 atoms, 9 k-points, cell with vacuum) to 9.7 min (138 atoms, 24 k-points, cell with vacuum) on 16 vCPUs (AMD EPYC), summing to 54 min.", "r²SCAN single point, 6 runs (23 atoms): from 10 s (54 k-points) to 5.0 min (539 k-points) on 4 vCPUs, summing to 7.6 min.", "r²SCAN relaxation in a fixed cell (69 atoms, 4 k-points, cell with vacuum, 15 steps): 7 s on one H100 GPU.", "r²SCAN relaxation in a fixed cell (115 atoms, 4 k-points, cell with vacuum, 9 steps): 95 s on 16 vCPUs (AMD EPYC).", "r²SCAN single point with band energies (115 atoms, 9 k-points, bands at 12 k-points, cell with vacuum): 2.0 min on 16 vCPUs (AMD EPYC).", "r²SCAN single point with band energies (23 atoms, 3×3×3 k-mesh, bands at 1 k-point): 11 s on 4 vCPUs (AMD EPYC).", "HSE06 single point with band energies (23 atoms, 3×3×3 k-mesh, bands at 1 k-point): 37 s on 16 vCPUs (AMD EPYC).", "Together these used 22 vCPU-hours and 7 s of an H100.", "These runs were for 8 cuts of its faces together."]}}